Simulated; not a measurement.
{"formula": "CoI2", "space_group": "P-3m1", "property": "a calculation that gave no result", "of": "the formation energy and the cohesive energy", "method": {"name": "the RPA on formation and cohesion, starting from the crystal as relaxed in r²SCAN+U+rVV10 (U = 2.3 eV on Co)", "program": "VASP 6.6.1", "in_general": "Exact exchange plus correlation in the random-phase approximation (RPA), on r²SCAN's orbitals, for the relaxed crystal, its elements and most free atoms, without vibrations. It takes metals and magnets. In our tests it missed 41 measured formation enthalpies by 0.05 eV per atom on average, and r²SCAN by 0.07. Twelve light insulators' cohesive energies were 0.1 to 0.4 eV per atom below the measurements in Goldzak et al. (2022). VASP gives the exchange and correlation energies. In a second check, our DFT code repeats them for the crystal and most elements, but no free atom. Our own scripts combine and extrapolate runs with several cutoffs, k-meshes, boxes and frozen cores."}, "notes": ["Its times may leave out other runs that it had begun."], "structure": {"cell": {"a": 4.039, "c": 6.642}, "sites": [["Co", "1a", 0, 0, 0], ["I", "2d", "1/3", "2/3", 0.2357]], "relaxed_in": "r²SCAN+U+rVV10 (U = 2.3 eV on Co)", "starting_structure": "a calculated one from the Materials Project"}, "notes_on_the_results": {"notes": ["Started afresh, as the RPA's runs are, r²SCAN didn't reach the state that it was relaxed in. It gave up to 2.3 μB on an atom, and no gap."]}, "run_times": {"this_calculation": ["Choice of k-meshes: 1 s on 4 vCPUs (AMD EPYC).", "VASP, r²SCAN ground state (6 atoms, 16 k-points, spin-polarised): 62 s on 16 vCPUs (AMD EPYC).", "Together these used 17 vCPU-minutes."]}}